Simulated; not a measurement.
{"formula": "Ag2PdBr8", "space_group": "C2/m", "property": "one free layer's structure and bands, and the energy to peel it off the crystal", "method": {"name": "r²SCAN+rVV10, with HSE06 for the gap that is marked so", "program": "dft", "known_error": "In our tests its exfoliation energies lay within the wide scatter of measurements for three crystals and 35% under the one measurement for a fourth, the gaps of 11 monolayers were on average a fifth narrower than tunnelling spectra give on a substrate (which itself narrows them), and the ionisation energies of three dichalcogenides were within 0.15 eV of the usual values on a substrate, so that with the narrow gaps their affinities came out 0.4 to 0.6 eV too large, while wide-gap BN's ionisation energy was 1.5 eV too small. Those tests were all without HSE06."}, "notes": ["Here k is in the reciprocal vectors of the layer's cell.", "The layer's values leave out spin–orbit coupling.", "The shortest contact between the crystal's layers is Br–Br.", "The layer was relaxed with about 14 Å of vacuum between its images, keeping its symmetry, and wasn't tested for distortions or unstable vibrations. Its cell is converged to about 0.3% by its stress, with any steps made between relaxations in fixed cells.", "The space group and the ground state are the bulk crystal's, as are the sizes of the errors in the later notes, though their warnings about the method hold for the layer too."], "caution": "Some of these results are doubtful; see the notes after them.", "structure": {"free_layer": {"layer_group_in_its_standard_setting": "p112/m", "cell": {"a": 6.85, "b": 10.19, "gamma": 103.69}, "columns": ["element", "x", "y", "height_Å"], "atoms": [["Ag", 0.4257, 0.8529, 0.0], ["Ag", 0.5743, 0.1471, 0.0], ["Pd", 0.0, 0.0, 0.0], ["Br", 0.2594, 0.0628, -1.77], ["Br", 0.7406, 0.9372, -1.77], ["Br", 0.0373, 0.7613, 0.0], ["Br", 0.4042, 0.5854, 0.0], ["Br", 0.5958, 0.4146, 0.0], ["Br", 0.9627, 0.2387, 0.0], ["Br", 0.2594, 0.0628, 1.77], ["Br", 0.7406, 0.9372, 1.77]], "relaxed_in": "r²SCAN+rVV10"}, "bulk_crystal": {"cell": {"a": 10.761, "b": 10.017, "c": 6.828, "beta": 113.5}, "sites": [["Ag", "4i", 0.1464, 0, 0.5675], ["Pd", "2a", 0, 0, 0], ["Br", "4i", 0.2404, 0, 0.2729], ["Br", "4i", 0.4086, 0, 0.8245], ["Br", "8j", 0.0653, 0.1764, 0.8028]], "relaxed_in": "r²SCAN+rVV10", "starting_structure": "a calculated one from the Alexandria database"}}, "values": {"exfoliation_energy_meV_per_Å2": 10.9, "exfoliation_energy_meV_per_atom": 67, "exfoliation_energy_from_a_better_stacking_meV_per_Å2": 11.4, "layer_band_gap_eV": 0.68, "layer_gap_is_direct": null, "layer_least_direct_gap_eV": 0.68, "layer_least_direct_gap_at": "k = (0, 0.5)", "layer_band_gap_hse06_eV": 1.45, "layer_ionisation_energy_eV": 6.77, "layer_electron_affinity_eV": 6.09, "layer_magnetic_order": "none", "layer_thickness_between_outermost_nuclei_Å": 3.54, "layer_strain_when_freed_percent": {"least": -0.3, "greatest": 1.0}, "layer_spacing_in_the_crystal_Å": 5.01, "shortest_contact_between_layers_Å": 3.68}, "ground_state": {"method": "r²SCAN+rVV10", "program": "dft", "energy_above_hull_meV_per_atom": 82, "magnetic_order": "none"}, "notes_on_the_results": {"notes": ["By an estimate from runs of rigid layers, the crystal would gain 0.5 meV/Å² by sliding its layers to another stacking.", "The layer's gap comes out indirect, with its valence top at a point near k = (0.18, 0.34) and its conduction bottom at k = (0, 0.5), but by under 0.1 eV, too little for the method to settle.", "In HSE06, by the DFT code, at the same positions and without spin–orbit coupling, the layer's gap is 1.45 eV, direct or nearly so. The crystal's gap in HSE06 is 1.30 eV.", "The remaining notes are on the crystal's structure and ground state.", "The crystal's relaxation moved far from the starting structure.", "In our tests on compounds of Rh, Ir, Pd, Pt or Au with oxygen or a halogen, so narrow a gap in r²SCAN+rVV10 was typically 45 to 65% narrower than HSE06's, which may itself be too wide."]}, "run_times": {"this_property": ["r²SCAN+rVV10 single point, 6 runs (11 atoms, 120 k-points): 12 to 24 s each on 16 vCPUs (Intel Xeon), summing to 95 s.", "r²SCAN+rVV10 single point, 2 runs (11 atoms, 15 k-points, cell with vacuum): 19 to 50 s each on 4 vCPUs (Intel Xeon).", "r²SCAN+rVV10 relaxation in a fixed cell, 5 runs (11 atoms, 15 k-points, cell with vacuum): from 12 s (5 steps) to 22 s (6 steps) on 16 vCPUs (Intel Xeon), summing to 85 s.", "r²SCAN+rVV10 single point with band energies, 2 runs (11 atoms, 15 k-points, cell with vacuum): 18 s (bands at 21 k-points) and 44 s (bands at 57 k-points) on 16 vCPUs (Intel Xeon).", "HSE06 single point with band energies (11 atoms, 6 k-points, bands at 5 k-points, cell with vacuum): 20 s on 32 vCPUs (Intel Xeon).", "HSE06 single point with band energies (11 atoms, 48 k-points, bands at 7 k-points): 38 s on 16 vCPUs (Intel Xeon).", "Together these used 90 vCPU-minutes."]}}